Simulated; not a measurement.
{"formula": "C12H24Cl4CuN6O8S2", "space_group": "P-1", "property": "electric field gradients and quadrupole couplings", "method": {"name": "r²SCAN+rVV10", "program": "dft", "known_error": "In our tests on 74 crystals, none a known magnet or with a U, 83 quadrupole couplings lay typically 10% from the measured ones, but small ones can be far off, and in four salts with nearly degenerate d orbitals Fe's Mössbauer splittings were mostly 1.6 to 3 times too large."}, "notes": ["The gradients are for atoms at rest. Vzz is the tensor's principal value of largest size. A coupling is the size of eQVzz/h, for the isotope's tabulated quadrupole moment Q (Stone, IAEA, INDC(NDS)-0833, 2021). A site's number counts its element's sites in the structure's order.", "The gradients are those of the magnetic state, whose order, uneven filling of the orbitals or slight distortion can give a site a gradient or an asymmetry that the structure's symmetry forbids. Where it makes a site's atoms differ, the largest is given. An NQR line leaves out the hyperfine field of that order, which would split it.", "Our tests had no ²H, and no ¹⁴N in a molecule. Where water or a CH₃, NH₃ or NH₄ group turns, a measured coupling is an average, and can be far smaller.", "The remaining notes are on the crystal's structure and ground state.", "Without a U, the gap in r²SCAN+rVV10 of a compound with moments on an open d shell can be several times too narrow.", "r²SCAN+rVV10 can choose the wrong magnetic order, or give one to a crystal that really has none."], "caution": "Some of these results are doubtful; see the notes after them.", "values": {"sites": {"N1": {"Vzz_1e21_V_per_m2": -4.56, "asymmetry": 0.14, "isotope": "14N", "quadrupole_coupling_size_MHz": 2.25, "highest_NQR_line_MHz": 1.77}, "N2": {"Vzz_1e21_V_per_m2": -4.65, "asymmetry": 0.08, "isotope": "14N", "quadrupole_coupling_size_MHz": 2.3, "highest_NQR_line_MHz": 1.77}, "N3": {"Vzz_1e21_V_per_m2": -8.55, "asymmetry": 0.27, "isotope": "14N", "quadrupole_coupling_size_MHz": 4.22, "highest_NQR_line_MHz": 3.46}, "H1": {"Vzz_1e21_V_per_m2": 3.29, "asymmetry": 0.07, "isotope": "2H", "quadrupole_coupling_size_MHz": 0.227, "highest_NQR_line_MHz": 0.174}, "H2": {"Vzz_1e21_V_per_m2": 3.77, "asymmetry": 0.11, "isotope": "2H", "quadrupole_coupling_size_MHz": 0.261, "highest_NQR_line_MHz": 0.203}, "H3": {"Vzz_1e21_V_per_m2": 3.85, "asymmetry": 0.11, "isotope": "2H", "quadrupole_coupling_size_MHz": 0.266, "highest_NQR_line_MHz": 0.207}, "H4": {"Vzz_1e21_V_per_m2": 3.45, "asymmetry": 0.07, "isotope": "2H", "quadrupole_coupling_size_MHz": 0.238, "highest_NQR_line_MHz": 0.183}, "H5": {"Vzz_1e21_V_per_m2": 2.86, "asymmetry": 0.1, "isotope": "2H", "quadrupole_coupling_size_MHz": 0.198, "highest_NQR_line_MHz": 0.153}, "H6": {"Vzz_1e21_V_per_m2": 3.21, "asymmetry": 0.07, "isotope": "2H", "quadrupole_coupling_size_MHz": 0.222, "highest_NQR_line_MHz": 0.17}, "H7": {"Vzz_1e21_V_per_m2": 2.85, "asymmetry": 0.06, "isotope": "2H", "quadrupole_coupling_size_MHz": 0.197, "highest_NQR_line_MHz": 0.15}, "H8": {"Vzz_1e21_V_per_m2": 3.28, "asymmetry": 0.2, "isotope": "2H", "quadrupole_coupling_size_MHz": 0.227, "highest_NQR_line_MHz": 0.181}, "H9": {"Vzz_1e21_V_per_m2": 3.41, "asymmetry": 0.08, "isotope": "2H", "quadrupole_coupling_size_MHz": 0.235, "highest_NQR_line_MHz": 0.181}, "H10": {"Vzz_1e21_V_per_m2": 3.21, "asymmetry": 0.09, "isotope": "2H", "quadrupole_coupling_size_MHz": 0.222, "highest_NQR_line_MHz": 0.171}, "H11": {"Vzz_1e21_V_per_m2": 3.23, "asymmetry": 0.08, "isotope": "2H", "quadrupole_coupling_size_MHz": 0.223, "highest_NQR_line_MHz": 0.172}, "H12": {"Vzz_1e21_V_per_m2": 3.76, "asymmetry": 0.19, "isotope": "2H", "quadrupole_coupling_size_MHz": 0.26, "highest_NQR_line_MHz": 0.207}, "Cu": {"Vzz_1e21_V_per_m2": -8.29, "asymmetry": 0.04, "Vzz_axis": "at 90° to its shortest bond (to N)", "isotope": "63Cu", "quadrupole_coupling_size_MHz": 44.1, "highest_NQR_line_MHz": 22.1}, "C1": {"Vzz_1e21_V_per_m2": 1.29, "asymmetry": 0.4}, "C2": {"Vzz_1e21_V_per_m2": -3.19, "asymmetry": 0.76}, "C3": {"Vzz_1e21_V_per_m2": 2.71, "asymmetry": 0.33}, "C4": {"Vzz_1e21_V_per_m2": 3.6, "asymmetry": 0.44}, "C5": {"Vzz_1e21_V_per_m2": 2.45, "asymmetry": 0.88}, "C6": {"Vzz_1e21_V_per_m2": 1.32, "asymmetry": 0.53}, "O1": {"Vzz_1e21_V_per_m2": -13.7, "asymmetry": 0.85, "isotope": "17O", "quadrupole_coupling_size_MHz": 8.47, "highest_NQR_line_MHz": 2.3}, "O2": {"Vzz_1e21_V_per_m2": 12.5, "asymmetry": 0.1, "isotope": "17O", "quadrupole_coupling_size_MHz": 7.73, "highest_NQR_line_MHz": 2.31}, "O3": {"Vzz_1e21_V_per_m2": 12.5, "asymmetry": 0.16, "isotope": "17O", "quadrupole_coupling_size_MHz": 7.76, "highest_NQR_line_MHz": 2.32}, "O4": {"Vzz_1e21_V_per_m2": 12.5, "asymmetry": 0.07, "isotope": "17O", "quadrupole_coupling_size_MHz": 7.74, "highest_NQR_line_MHz": 2.32}, "S": {"Vzz_1e21_V_per_m2": -1.38, "asymmetry": 0.33, "isotope": "33S", "quadrupole_coupling_size_MHz": 2.31, "highest_NQR_line_MHz": 1.18}, "Cl1": {"Vzz_1e21_V_per_m2": 35.7, "asymmetry": 0.14, "isotope": "35Cl", "quadrupole_coupling_size_MHz": 70.5, "highest_NQR_line_MHz": 35.4}, "Cl2": {"Vzz_1e21_V_per_m2": 34.9, "asymmetry": 0.08, "isotope": "35Cl", "quadrupole_coupling_size_MHz": 69.0, "highest_NQR_line_MHz": 34.5}}}, "structure": {"cell": {"a": 7.261, "b": 7.187, "c": 12.534, "alpha": 97.1, "beta": 93.88, "gamma": 118.1}, "sites": [["N", "2i", 0.1009, 0.2879, 0.9526], ["N", "2i", 0.3055, 0.0899, 0.0464], ["N", "2i", 0.3734, 0.1925, 0.3215], ["H", "2i", -0.0094, 0.297, 0.902], ["H", "2i", 0.0425, 0.3375, 0.1926], ["H", "2i", 0.1394, 0.8896, 0.7978], ["H", "2i", 0.1414, 0.4002, 0.0207], ["H", "2i", 0.1176, 0.1898, 0.4632], ["H", "2i", 0.2328, 0.3332, 0.9155], ["H", "2i", 0.1868, 0.6806, 0.3705], ["H", "2i", 0.2425, 0.1914, 0.2866], ["H", "2i", 0.3394, 0.0017, 0.0939], ["H", "2i", 0.3759, 0.2444, 0.0872], ["H", "2i", 0.374, 0.0907, 0.9778], ["H", "2i", 0.4916, 0.2203, 0.2774], ["Cu", "1a", 0, 0, 0], ["C", "2i", 0.2701, 0.2169, 0.4987], ["C", "2i", 0.3149, 0.2421, 0.6099], ["C", "2i", 0.3392, 0.7085, 0.4064], ["C", "2i", 0.3836, 0.7337, 0.5176], ["C", "2i", 0.4192, 0.2257, 0.4307], ["C", "2i", 0.49, 0.7214, 0.3401], ["O", "2i", -0.0075, 0.8112, 0.8085], ["O", "2i", 0.2037, 0.6284, 0.1781], ["O", "2i", 0.444, 0.0827, 0.8271], ["O", "2i", 0.4863, 0.5485, 0.1427], ["S", "2i", 0.4315, 0.7022, 0.1993], ["Cl", "2i", 0.1163, 0.22, 0.6852], ["Cl", "2i", 0.192, 0.7145, 0.5977]], "relaxed_in": "r²SCAN+rVV10", "starting_structure": "a measured one from the Crystallography Open Database"}, "ground_state": {"method": "r²SCAN+rVV10", "program": "dft", "energy_above_hull_meV_per_atom": 207, "magnetic_order": "ferromagnetic", "kind_of_order_is_decided_in_this_method": false}, "notes_on_the_results": {"notes": ["By Löwdin's projections, Cu's d orbitals hold 9.35 electrons, and dxy + dx²−y² − (dxz + dyz)/2 − dz² is −0.58, with z along the axis of Vzz. These counts move charge from anions to cations, so they compare only between sites with like neighbours, and to about 0.03 electron. A positive imbalance makes Vzz more positive, but uneven p orbitals, which aren't counted, often outweigh it.", "Where the asymmetry is near 1, Vzz's sign and axis say little.", "The remaining notes are on the crystal's structure and ground state.", "Its volume ends 5% smaller than in the measured structure from which it began. The calculation leaves out thermal and zero-point expansion.", "The magnetic order is undecided, since the lowest states are too close to rank with confidence. The spins lie 7.2 Å or more apart and hardly couple, so they would be paramagnetic at all but the lowest temperatures.", "The gap depends on the order: in r²SCAN+rVV10 and on the same k-points, another state, with opposed spins and no net moment, has a gap that is 0.06 eV wider."]}, "run_times": {"this_property": ["r²SCAN+rVV10 single point with electric field gradients (57 atoms, 96 k-points, spin-polarised): 92 s on 16 vCPUs (AMD EPYC).", "r²SCAN+rVV10 single point (57 atoms, 96 k-points, spin-polarised): 1.9 min on 16 vCPUs (AMD EPYC).", "Together these used 55 vCPU-minutes."]}}